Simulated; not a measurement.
{"material": "amorphous C₆₀B₄₀ at 2.356 g/cm³", "family": "covalent amorphous films", "design": {"base": "C", "second": "B", "second_percent": 40, "third": null, "third_percent": 0, "fourth": null, "fourth_percent": 0, "packing": 78}, "nominal_atomic_percent": {"B": 40.0, "C": 60.0}, "method": "Learned potentials (NEPs) cooled 6 melts of about 100 atoms (starting temperature 3600 to 3900 K) at 8 to 34 K/ps, at the design's density. Of several coolings of each, the amorphous one of lowest energy was annealed by the learned potential PET-MAD. The amorphous ones were 6 from NEP89. r²SCAN+rVV10 then relaxed each glass's atoms at 0 K. Springs hindered gas molecules from forming while it was hot, and where there is Si they also hinder any O from bonding to C or H. The density is an input. So fast a quench leaves far more dangling bonds than a real film has, and the composition may really crystallise or unmix. VASP then calculated the cells in r²SCAN+rVV10 at one k-point, without spin. A cell counts as relaxed if no force is over 0.15 eV/Å. A learned potential proposes how the ions follow a strain or a field, and directions in which it slides are pinned. That can leave one cell's modulus a fifth too high. The moduli are Voigt's averages, an upper bound. Neighbours are counted within 0.4 Å of the sum of their covalent radii but not across four-membered rings, and their means are over the atoms other than hydrogen. The mean bond length averages each kind of bond's median, and leaves out bonds to hydrogen. The formation energy is from the elements' crystals and molecules, whose runs had their own cutoff and k-meshes, with no correction. The electrons' responses are plain r²SCAN's. The spectrum is of independent electrons on a finer mesh, with the empty bands raised by HSE06's shift. The index is at 633 nm, from ε∞ in a finite field, with that spectrum's dispersion. A defect's absorption can pull a cell's index below √ε∞.", "check_against_measurements": {"summary": "Against measurements on deposited films, at their measured densities, this method's mean error, and its root-mean-square error in a change, were: Young's modulus 15% high and 31% (9 cases, and 4 with no value); index 31% high and 76% (10 cases, and 7 with no value); dielectric constant κ 4% low and 23% (13 cases, and 1 with no value). Over amorphous materials of all sorts, they were 1% high and 2% for 50 bond lengths, and 1% high and 13% for 53 coordination numbers. The index did no better than predicting no change. No formation energy or thermal conductivity was compared.", "properties": {"Young's modulus": {"bar": "missed, with an error in a change of 31%, against a bar of 22% and 143% for predicting no change", "least_change_taken_as_resolved": "37%"}, "dielectric constant κ": {"bar": "missed, with an error in a change of 23%, against a bar of 15% and 40% for predicting no change", "least_change_taken_as_resolved": "27%"}, "mean bond length": {"bar": "missed, with an error in a change of 2.7% among films, against a bar of 2% and 22% for predicting no change", "least_change_taken_as_resolved": "4%"}, "mean coordination number": {"bar": "missed, with an error in a change of 13% (15% among films), against a bar of 10% and 69% for predicting no change", "least_change_taken_as_resolved": "17%"}}, "failed": {"refractive index": "an error in a change of 76%, against a bar of 3.5% and 18% for predicting no change"}}, "density_g_per_cm3": {"mean": 2.356, "standard_error": 0.0, "cells": 6}, "youngs_modulus_gpa": {"mean": 284.625, "standard_error": 6.498, "cells": 6}, "mean_coordination": {"mean": 3.7, "standard_error": 0.019, "cells": 6}, "mean_bond_length_angstrom": {"mean": 1.586, "standard_error": 0.002, "cells": 6}, "formation_energy_ev_per_atom": {"mean": 0.426, "standard_error": 0.009, "cells": 6}, "pressure_gpa": {"mean": -1.184, "standard_error": 1.049, "cells": 6}, "reuss_lower_bound_on_youngs_modulus_gpa": 256.321, "neighbours": {"B": {"B": {"number": 0.817, "median_distance_angstrom": 1.883}, "C": {"number": 2.975, "median_distance_angstrom": 1.59}}, "C": {"B": {"number": 1.983, "median_distance_angstrom": 1.59}, "C": {"number": 1.656, "median_distance_angstrom": 1.48}}}, "notes_on_the_results": {"remarks": ["Cell 1 gave no response to a field. Its gap in r²SCAN is under 0.25 eV, which is too narrow for a finite field.", "Cell 2 gave no response to a field. Its gap in r²SCAN is under 0.25 eV, which is too narrow for a finite field.", "Cell 3 gave no response to a field. Its gap in r²SCAN is under 0.25 eV, which is too narrow for a finite field.", "Cell 4 gave no response to a field. Its ε∞ was very uneven or far too large, as a level in the gap can make it, and is left out.", "HSE06's highest filled and lowest empty levels at Γ, which may be a defect's, lie 0.54, 0.59, 0.62, 1.00 eV apart in the cells. It puts the six levels on each side of the gap 0.57 eV further apart, on average, than r²SCAN does."]}, "run_times": ["melt and quenches on learned NEPs in LAMMPS, and an anneal on PET-MAD-S 1.6, 6 runs (100 atoms): 3,698 to 3,857 s each on 4 vCPUs (Intel Xeon).", "r²SCAN+rVV10 relaxation in VASP, 6 runs (100 atoms): 366 to 933 s each on 16 vCPUs (AMD EPYC, Intel Xeon).", "r²SCAN response to a field in VASP, with no result, 3 runs: 40 to 46 s each on 16 vCPUs (AMD EPYC, Intel Xeon).", "r²SCAN+rVV10 elastic constants in VASP, 6 runs (100 atoms): 555 to 897 s each on 16 vCPUs (AMD EPYC, Intel Xeon).", "HSE06 levels in VASP, 4 runs (100 atoms): 44 to 60 s each on 16 vCPUs (AMD EPYC, Intel Xeon).", "r²SCAN optical spectrum in VASP, 4 runs (100 atoms): 258 to 269 s each on 16 vCPUs (AMD EPYC, Intel Xeon).", "r²SCAN response to a field in VASP (100 atoms): 1,010 s on 16 vCPUs (AMD EPYC).", "r²SCAN+rVV10 force constants in VASP (100 atoms): 598 s on 16 vCPUs (AMD EPYC)."]}